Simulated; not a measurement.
{"material": "amorphous In₄₂Zn₃₃Sn₂₅ oxide", "family": "amorphous oxide semiconductors", "design": {"base": "In", "second": "Zn", "second_percent": 33, "third": "Sn", "third_percent": 25, "fourth": null, "fourth_percent": 0}, "nominal_atomic_percent": {"In": 17.07, "O": 59.35, "Sn": 10.16, "Zn": 13.41}, "method": "The learned potential PET-MAD-S 1.6 cooled 6 melts of about 98 atoms (starting temperature 3300 to 3800 K) at 73 to 250 K/ps, with its pressure corrected to DFT's, to 45% of their starting temperature, and then to 300 K in a few ps. r²SCAN+rVV10 then relaxed each glass's atoms and volume at 0 K. Springs kept the hot anions from pairing. So fast a quench leaves more disorder than a real glass has, and the composition may really crystallise or unmix. VASP then calculated the cells in r²SCAN+rVV10 at one k-point, without spin. A cell counts as relaxed if no force is over 0.15 eV/Å. A learned potential proposes how the ions follow a strain or a field, and directions in which it slides are pinned. That can leave one cell's modulus a fifth too high. The moduli are Voigt's averages, an upper bound. Neighbours are counted within 1.32 times the cation's usual distance to its three nearest anions, and their means are over the cations. The mean bond length averages each kind of bond's median. The formation energy is from the elements' crystals and molecules, whose runs had their own cutoff and k-meshes, with no correction. The electrons' responses are plain r²SCAN's. ε∞ is from our DFT code, by perturbation theory on a 3×3×3 mesh, with the cells as VASP had relaxed them. The ions' part of κ is VASP's, with Born charges from a finite field at one k-point. The spectrum is VASP's, of independent electrons on a 3×3×3 mesh, with the empty bands raised by HSE06's shift. Tauc's line is fitted where α is 30,000 to 200,000 per cm, and no gap is given where it ends well below the cells' lowest transitions. The index is at 633 nm, from our DFT code's ε∞, with that spectrum's dispersion.", "check_against_measurements": {"summary": "Against measurements on dense films and bulk glasses of oxides and oxynitrides, this method's mean error, and its root-mean-square error in a change, were: density 1% low and 5% (45 cases); Young's modulus 18% low and 21% (29 cases); index 1% high and 3% (34 cases); dielectric constant κ 3% low and 37% (76 cases); Tauc gap 13% low and 23% (31 cases, and 1 with no value). Over amorphous materials of all sorts, they were 1% high and 2% for 50 bond lengths, and 1% high and 13% for 53 coordination numbers. No formation energy or thermal conductivity was compared. Those cases had ε∞ from VASP's finite field at one k-point, so the index and κ with our DFT code's ε∞ haven't been compared with measurements.", "properties": {"density": {"bar": "met", "least_change_taken_as_resolved": "12%"}, "Young's modulus": {"bar": "missed, with an error in a change of 21% (23% among films), against a bar of 11% and 64% for predicting no change", "least_change_taken_as_resolved": "26%"}, "refractive index": {"bar": "missed, with an error in a change of 4.1% among films, against a bar of 3.5% and 19% for predicting no change", "least_change_taken_as_resolved": "7%"}, "dielectric constant κ": {"bar": "missed, with an error in a change of 37% (45% among films), against a bar of 15% and 90% for predicting no change", "least_change_taken_as_resolved": "57%"}, "mean bond length": {"bar": "missed, with an error in a change of 2.7% among films, against a bar of 2% and 22% for predicting no change", "least_change_taken_as_resolved": "4%"}, "mean coordination number": {"bar": "missed, with an error in a change of 13% (15% among films), against a bar of 10% and 69% for predicting no change", "least_change_taken_as_resolved": "17%"}}}, "density_g_per_cm3": {"mean": 6.515, "standard_error": 0.042, "cells": 6}, "youngs_modulus_gpa": {"mean": 108.984, "standard_error": 6.119, "cells": 6}, "refractive_index": {"mean": 2.189, "standard_error": 0.007, "cells": 4}, "static_dielectric_constant": {"mean": 16.47, "standard_error": 0.266, "cells": 4}, "mean_coordination": {"mean": 5.272, "standard_error": 0.041, "cells": 6}, "mean_bond_length_angstrom": {"mean": 2.088, "standard_error": 0.004, "cells": 6}, "formation_energy_ev_per_atom": {"mean": -1.717, "standard_error": 0.005, "cells": 6}, "reuss_lower_bound_on_youngs_modulus_gpa": 98.631, "neighbours": {"In": {"O": {"number": 5.64, "median_distance_angstrom": 2.156}}, "O": {"In": {"number": 1.616, "median_distance_angstrom": 2.156}, "Sn": {"number": 0.989, "median_distance_angstrom": 2.065}, "Zn": {"number": 1.006, "median_distance_angstrom": 2.001}}, "Sn": {"O": {"number": 5.75, "median_distance_angstrom": 2.065}}, "Zn": {"O": {"number": 4.443, "median_distance_angstrom": 2.001}}}, "notes_on_the_results": {"remarks": ["2 of the 6 melts showed Bragg peaks at first, and ended amorphous only when cooled again, faster.", "HSE06's highest filled and lowest empty levels at Γ, which may be a defect's, lie 2.01, 1.92, 2.01, 2.10 eV apart in the cells. It puts the six levels on each side of the gap 1.15 eV further apart, on average, than r²SCAN does.", "No Tauc gap is given, since the fitted line ends below the cells' lowest transitions.", "The cells' own indices are 2.176, 2.202, 2.180, 2.200, and those cells' mean density is 6.541 g/cm³.", "These cells' mean spectrum absorbs at the index's wavelength (α is about 2,000 cm⁻¹), so that figure is the real part."]}, "run_times": ["r²SCAN response to a field in our DFT code, 4 runs (96 to 103 atoms): 27 to 31 s each on one H100."]}